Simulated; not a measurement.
{"formula": "YNi3Cu2", "space_group": "P6/mmm", "property": "plasma frequency and Fermi velocity", "method": {"name": "r²SCAN", "program": "The DFT code and BoltzTraP2 26.3.1", "known_error": "In our tests on 28 metals, its plasma frequencies missed the measured ones by 13% in the median and were mostly too high, most of all in the magnets Fe and FeSn, at 1.7 and 2.6 times the measured."}, "notes": ["BoltzTraP2 interpolated the bands from 3360 irreducible k-points. The sums over the Fermi surface are at 300 K, without spin–orbit coupling. The plasma frequency is Drude's, unscreened. All electrons are taken to have one mean free path λ, which isn't calculated. Correlations that make electrons heavier are left out."], "structure": {"cell": {"a": 4.91, "c": 3.92}, "sites": [["Y", "1a", 0, 0, 0], ["Ni", "3g", 0.5, 0, 0.5], ["Cu", "2c", "1/3", "2/3", 0]], "relaxed_in": "r²SCAN", "starting_structure": "a calculated one from the Alexandria database"}, "values": {"plasma_frequency_eV": 3.88, "rms_fermi_velocity_1e5_m_per_s": 3.43, "resistivity_times_mean_free_path_1e-16_ohm_m2": 12.0, "lowest_plasma_frequency_eV": 3.53, "highest_plasma_frequency_eV": 4.51, "resistivity_times_mean_free_path_along_best_axis_1e-16_ohm_m2": 10.5, "resistivity_times_mean_free_path_along_worst_axis_1e-16_ohm_m2": 13.0}, "ground_state": {"method": "r²SCAN", "program": "dft", "energy_above_hull_meV_per_atom": 6, "magnetic_order": "none"}, "notes_on_the_results": {"notes": ["The plasma frequency is 3.53 eV in the ab plane and 4.51 along c, with a root mean square of 3.88. On their own k-mesh, these sums have 0.67 states per eV and atom at the Fermi level.", "The resistivity times λ is 13.0 × 10⁻¹⁶ Ω m² in the ab plane and 10.5 along c, with a harmonic mean of 12.0."]}, "run_times": {"this_property": ["r²SCAN single point with band energies, 6 runs (6 atoms, 640 k-points): from 11 s (bands at 98 k-points) to 30 s (bands at 320 k-points) on 4 vCPUs (AMD EPYC), summing to 1.9 min.", "r²SCAN single point with band energies, 5 runs (6 atoms, 640 k-points): from 7 s (bands at 480 k-points) to 11 s (bands at 1,120 k-points) on 16 vCPUs (AMD EPYC), summing to 46 s.", "BoltzTraP2, band interpolation and Boltzmann transport, 4 runs (6 atoms, 7 bands): from 6 s (216 irreducible k-points) to 25 s (1,275 irreducible k-points) on 4 vCPUs (AMD EPYC), summing to 48 s.", "BoltzTraP2, band interpolation and Boltzmann transport (6 atoms, 7 bands, 3,360 irreducible k-points): 3.4 min on 32 vCPUs (AMD EPYC).", "Together these used 2.2 vCPU-hours."]}}